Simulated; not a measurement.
{"formula": "Ra2ZnAs2", "space_group": "Ibam", "property": "band gap", "method": {"name": "HSE06, without phonons or spin–orbit coupling, but for the values that name the coupling", "program": "dft", "known_error": "In our tests on 150 semiconductors to which it gave 1 to 4 eV, HSE06 missed the measured gap by 0.3 eV on average, and was up to about 1 eV too narrow in ionic ones."}, "notes": ["HSE06's band edges were sought on its k-mesh, at points where the ground state's bands lie at or near their edges, and where its own levels pointed to a narrower gap. So a place that symmetry doesn't fix is usually taken from those bands, and is only rough.", "The change that spin–orbit coupling makes to the gap is from HSE06 made self-consistent with it.", "Coordinates of k are in the reciprocal axes of the conventional cell.", "The remaining notes are on the crystal's structure and ground state.", "Nearly all the compounds of Ra from which the hull is built are copies of like elements' compounds, so a missing competing phase is likelier than usual."], "values": {"band_gap_eV": 1.24, "gap_type": "indirect", "valence_top_at": "near k = (0.5, 0, 0)", "conduction_bottom_at": "zone-boundary point k = (0, 1, 0)", "least_direct_gap_eV": 1.41, "least_direct_gap_at": "zone-boundary point k = (0, 1, 0)", "band_gap_with_spin_orbit_eV": 1.24, "gap_type_with_spin_orbit": "direct, or nearly so", "least_direct_gap_with_spin_orbit_eV": 1.24}, "structure": {"cell": {"a": 7.047, "b": 13.796, "c": 6.656}, "sites": [["Ra", "8j", 0.1944, 0.3603, 0], ["Zn", "4a", 0, 0, 0.25], ["As", "8j", 0.1956, 0.1046, 0]], "relaxed_in": "r²SCAN+rVV10", "starting_structure": "a calculated one, made by putting other elements into a structure from the Materials Project or the Crystallography Open Database, with its cell estimated from like compounds, by learned potentials and a fit to DFT's volumes"}, "ground_state": {"method": "r²SCAN+rVV10", "program": "dft", "energy_above_hull_meV_per_atom": 0, "band_gap_eV": 0.95, "band_gap_with_spin_orbit_eV": 0.96, "magnetic_order": "none"}, "run_times": {"this_property": ["HSE06 single point with band energies (10 atoms, 48 k-points, bands at 3 k-points): 41 s on 32 vCPUs (AMD EPYC).", "HSE06 single point (10 atoms, 16 k-points): 13 s on 16 vCPUs (AMD EPYC).", "HSE06+SOC single point (10 atoms, 16 k-points): 4.3 min on 32 vCPUs (AMD EPYC).", "Together these used 2.7 vCPU-hours."]}}